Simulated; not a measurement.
{"material": "amorphous SiO₂/largely crystalline HfO₂ with an oxide layer of 75% Na and 25% Tb", "family": "dipole layers between amorphous silica and largely crystalline hafnia", "design": {"dopant": "Na", "codopant": "Tb", "share": 25}, "added_cations_1e14_per_cm2": {"Na": 5.44, "Tb": 1.81}, "method": "Learned potentials made this structure. NEP89 quenched the two films, and PET-MAD relaxed them, and then, with every mass set to 25 u, melted the middle of the stack at 5000 K, held it at 3200 K for 4.5 ps, cooled it to 1400 K in 9 ps and then to 100 K, and relaxed it. r²SCAN in our DFT code at 500 eV (PAW, Γ point, dipole correction) then relaxed it for up to 12 steps, towards 0.12 eV/Å. Atoms tagged 0 stayed where the potentials put them, and those tagged 2 moved as one body. The undoped stacks' and crystalline oxides' values were calculated beforehand in our DFT code, with the same PAW files. A threshold shift is the vacuum step of a blank, which is the same stack with a layer of HfO₂, less this stack's. The learned potential is poor for open 4f shells, so it melted Y in place of Tb, and only the DFT relaxation tells the two apart. There Tb is trivalent, with its 4f electrons held in the core, so their levels are left out of the gap.", "check_against_measurements": "This method missed its check: for six elements, differences between mean shifts were 0.32 V off, where 0.25 was allowed and predicting no change gives 0.44. That supports a large change's direction, and not its size. The other quantities are unchecked. No measured shift was compared for Na. No measured shift was compared for Tb.", "limits": "There is no silicon channel, gate metal or fixed charge, and the layer was put at the interface by hand. The potentials have no explicit long-range electrostatics. PET-MAD's energies favour large dipoles more than r²SCAN's do, so it probably exaggerates differences between layers. The slab's free faces can set its gap. The melt's height is fixed by an assumed volume for each oxide, which the added thickness mostly repeats.", "note": "This is one small glass. Its step scatters from glass to glass by 0.6 to 1.2 V, depending on the layer, so only the mean of many is a prediction. A state's shares are as our DFT code divides it among the atoms, and another division would give other shares.", "caution": "Some of these results are doubtful; see the notes after them.", "zero_of_the_shifts": "The blank only adds HfO₂ to HfO₂, which should shift nothing, yet its vacuum step lies 0.26 ± 0.05 V from that of the stack with no layer, for an unknown cause. So the zero of these shifts is unsure by about that much, and those from the blank were mostly more negative than the measured ones.", "threshold_shift_of_all_cells_V": {"mean": -1.317, "standard_error": 0.083, "cells": 126, "mean_from_the_stack_with_no_layer": -1.059}, "r2SCAN": {"vacuum_step_hafnia_less_silica_eV": 0.063, "slab_gap_eV": 3.933, "highest_filled_state_shares": {"O": 0.94, "Si": 0.05, "Hf": 0.0, "Na": 0.01, "Tb": 0.0}, "lowest_empty_state_shares": {"O": 0.4, "Si": 0.0, "Hf": 0.58, "Na": 0.01, "Tb": 0.0}, "threshold_shift_V": -0.517, "largest_force_left_eV_per_angstrom": 0.11, "dopants": {"Na": {"effective_coordination_number": 3.74, "oxygen_bond_angstrom": 2.317, "share_of_its_oxygens_on_Si": 0.58, "share_of_its_oxygens_on_Hf": 0.58}, "Tb": {"effective_coordination_number": 4.57, "oxygen_bond_angstrom": 2.205, "share_of_its_oxygens_on_Si": 0.7, "share_of_its_oxygens_on_Hf": 0.5}}, "Si_O_Si_bridges": 42, "oxygens_on_one_Si": 12, "O_O_bonds": 0}, "structure_from_the_learned_potentials": {"cell_angstrom": [10.5, 10.5, 29.0], "elements": "O O Si Si Si O O O Si O O Si O O Si O Si O Si Si O O O O O Si O Si O O O O Si O Si Si O O Si O O O O Si O O O O O O Si O O Si O O O O O O Si O Si O Si Si O O O Si Si O O O O O O O Hf O O Hf O Hf O Hf Hf O Hf O Hf Hf O O Hf O O O Hf O O O O O O Hf O O Hf O O Hf O O Hf O Hf O Hf O Hf Hf Hf O Hf O Hf O O O Hf O O O O O O O O O Hf O O Hf Na O Na Tb O Na Na O O Na Na Tb O O", "tags": "11100011100110011011101000011110000000100010011110101111001111101011100022111121112122111221121122212221122111211111211112212211121212112211111211111111111111", "positions_angstrom": [[4.112, 9.094, 10.534], [9.595, 0.671, 10.856], [0.922, 6.458, 11.183], [5.177, 0.056, 7.127], [10.236, 8.836, 7.512], [8.065, 0.122, 8.826], [5.654, 5.004, 13.13], [1.784, 10.203, 10.706], [6.517, 0.963, 12.814], [1.141, 4.42, 7.906], [4.697, 5.555, 5.946], [1.062, 3.284, 12.005], [6.074, 0.345, 11.335], [2.021, 5.082, 5.541], [1.091, 3.98, 6.34], [1.982, 7.611, 11.58], [7.498, 7.231, 16.37], [6.965, 6.523, 7.089], [9.063, 9.966, 9.952], [4.862, 4.661, 9.791], [1.005, 6.32, 9.582], [5.476, 10.496, 8.69], [8.194, 6.723, 9.524], [4.266, 1.364, 6.728], [8.49, 2.088, 7.097], [3.159, 6.142, 6.072], [2.283, 10.496, 5.756], [4.905, 10.472, 10.226], [1.035, 4.943, 11.826], [1.612, 2.432, 10.679], [5.298, 5.999, 10.633], [9.384, 10.019, 6.717], [2.674, 8.983, 6.27], [4.204, 9.258, 6.847], [2.622, 1.268, 6.74], [8.585, 3.684, 6.753], [8.774, 4.814, 7.934], [2.877, 6.382, 7.659], [2.252, 1.09, 9.965], [6.706, 0.15, 6.52], [2.934, 7.616, 5.388], [1.292, 8.655, 7.101], [0.059, 0.418, 13.509], [8.154, 0.487, 7.248], [1.854, 2.555, 6.161], [8.331, 8.893, 10.918], [3.201, 4.768, 9.641], [9.608, 10.232, 18.108], [5.354, 3.362, 10.479], [9.471, 7.399, 7.32], [6.602, 3.841, 13.753], [7.084, 4.106, 6.162], [7.42, 6.666, 12.086], [9.66, 1.128, 12.443], [4.545, 6.854, 18.067], [5.004, 7.505, 12.771], [10.009, 3.853, 5.907], [5.543, 4.683, 8.31], [3.148, 9.555, 12.959], [9.902, 6.869, 11.654], [8.44, 7.277, 11.01], [6.195, 2.539, 12.814], [2.752, 9.078, 11.501], [2.164, 1.002, 8.3], [5.791, 6.303, 12.146], [2.068, 5.464, 8.722], [10.049, 2.731, 12.253], [3.828, 1.187, 10.349], [5.826, 0.308, 14.115], [8.352, 6.4, 7.952], [6.032, 5.204, 6.836], [10.206, 9.215, 9.093], [9.277, 3.301, 21.968], [1.772, 10.161, 21.349], [9.619, 1.592, 19.916], [7.251, 6.961, 18.055], [1.972, 3.031, 13.299], [8.215, 5.776, 16.088], [3.214, 8.562, 21.797], [3.259, 5.098, 16.204], [3.261, 8.177, 15.785], [1.231, 6.79, 19.439], [9.856, 8.645, 23.612], [5.91, 3.694, 20.796], [1.802, 1.566, 23.274], [2.983, 1.525, 21.611], [5.378, 1.67, 15.94], [4.889, 5.682, 20.725], [3.112, 1.407, 18.185], [4.031, 3.343, 21.763], [8.589, 1.382, 21.763], [0.503, 0.066, 19.691], [6.654, 2.118, 21.639], [6.713, 4.717, 22.508], [5.818, 0.019, 20.629], [8.904, 3.237, 17.571], [9.668, 6.995, 21.726], [7.115, 7.708, 23.539], [5.839, 6.581, 22.587], [1.69, 7.256, 17.569], [9.782, 10.136, 21.472], [1.407, 3.517, 21.474], [1.883, 8.613, 23.427], [6.985, 1.058, 19.386], [6.281, 7.704, 15.518], [0.529, 6.888, 23.187], [1.626, 6.777, 21.489], [1.86, 1.639, 19.797], [5.842, 7.422, 19.587], [4.309, 2.886, 17.348], [1.795, 4.992, 23.497], [8.366, 1.337, 18.135], [6.002, 4.457, 18.64], [8.122, 0.924, 12.961], [8.985, 8.292, 18.564], [0.185, 8.49, 19.61], [8.622, 5.205, 21.728], [7.641, 8.85, 19.9], [2.414, 3.388, 15.433], [8.165, 4.167, 13.682], [3.497, 8.757, 17.806], [2.926, 5.138, 21.788], [0.414, 3.35, 23.168], [2.912, 8.058, 19.825], [8.285, 8.504, 22.134], [9.798, 1.384, 23.455], [1.869, 6.695, 15.708], [2.528, 5.076, 19.41], [7.269, 1.12, 16.502], [7.282, 10.298, 22.131], [4.098, 4.907, 18.066], [9.818, 5.175, 23.508], [7.945, 4.28, 20.082], [5.299, 8.353, 21.35], [7.284, 6.761, 21.091], [4.234, 0.146, 16.922], [3.844, 6.728, 22.849], [4.21, 10.485, 22.035], [9.737, 6.126, 18.831], [5.154, 9.243, 18.996], [8.074, 4.892, 18.167], [4.4, 1.449, 19.884], [3.775, 2.095, 14.785], [0.59, 10.234, 23.061], [8.627, 2.491, 15.226], [2.049, 10.107, 18.257], [0.491, 3.375, 19.353], [4.785, 8.825, 14.346], [0.884, 4.838, 15.169], [4.057, 2.873, 12.199], [9.913, 9.41, 15.006], [0.371, 7.396, 14.697], [8.68, 8.326, 16.552], [2.167, 0.726, 13.853], [7.135, 2.295, 9.945], [9.612, 5.668, 14.229], [6.246, 3.387, 15.256], [1.722, 2.369, 16.954]]}, "structure_after_r2SCAN": {"cell_angstrom": [10.5, 10.5, 29.0], "elements": "O O Si Si Si O O O Si O O Si O O Si O Si O Si Si O O O O O Si O Si O O O O Si O Si Si O O Si O O O O Si O O O O O O Si O O Si O O O O O O Si O Si O Si Si O O O Si Si O O O O O O O Hf O O Hf O Hf O Hf Hf O Hf O Hf Hf O O Hf O O O Hf O O O O O O Hf O O Hf O O Hf O O Hf O Hf O Hf O Hf Hf Hf O Hf O Hf O O O Hf O O O O O O O O O Hf O O Hf Na O Na Tb O Na Na O O Na Na Tb O O", "tags": "11100011100110011011101000011110000000100010011110101111001111101011100022111121112122111221121122212221122111211111211112212211121212112211111211111111111111", "positions_angstrom": [[4.064, 9.113, 10.475], [9.626, 0.706, 10.796], [0.879, 6.501, 11.137], [5.177, 0.056, 7.127], [10.236, 8.836, 7.512], [8.065, 0.122, 8.826], [5.622, 4.997, 13.034], [1.742, 10.235, 10.661], [6.552, 0.967, 12.741], [1.141, 4.42, 7.906], [4.697, 5.555, 5.946], [1.044, 3.316, 11.914], [6.07, 0.32, 11.299], [2.021, 5.082, 5.541], [1.091, 3.98, 6.34], [1.914, 7.669, 11.534], [7.513, 7.172, 16.087], [6.965, 6.523, 7.089], [9.07, 9.987, 9.934], [4.844, 4.649, 9.771], [0.985, 6.336, 9.543], [5.476, 10.496, 8.69], [8.155, 6.736, 9.514], [4.266, 1.364, 6.728], [8.49, 2.088, 7.097], [3.159, 6.142, 6.072], [2.283, 10.496, 5.756], [4.885, 10.488, 10.205], [0.983, 4.986, 11.788], [1.576, 2.481, 10.579], [5.326, 5.997, 10.552], [9.384, 10.019, 6.717], [2.674, 8.983, 6.27], [4.204, 9.258, 6.847], [2.622, 1.268, 6.74], [8.585, 3.684, 6.753], [8.774, 4.814, 7.934], [2.877, 6.382, 7.659], [2.238, 1.117, 9.948], [6.706, 0.15, 6.52], [2.934, 7.616, 5.388], [1.292, 8.655, 7.101], [0.106, 0.478, 13.447], [8.154, 0.487, 7.248], [1.854, 2.555, 6.161], [8.327, 8.934, 10.908], [3.185, 4.773, 9.648], [9.553, 10.216, 17.82], [5.309, 3.339, 10.45], [9.471, 7.399, 7.32], [6.624, 3.872, 13.633], [7.084, 4.106, 6.162], [7.325, 6.782, 12.066], [9.691, 1.153, 12.381], [4.524, 6.891, 17.8], [4.781, 7.437, 12.659], [10.009, 3.853, 5.907], [5.543, 4.683, 8.31], [3.122, 9.637, 12.891], [9.84, 6.866, 11.608], [8.38, 7.32, 10.99], [6.269, 2.548, 12.694], [2.712, 9.122, 11.454], [2.164, 1.002, 8.3], [5.717, 6.318, 12.087], [2.068, 5.464, 8.722], [10.029, 2.766, 12.167], [3.809, 1.197, 10.35], [5.836, 0.337, 14.025], [8.352, 6.4, 7.952], [6.032, 5.204, 6.836], [10.206, 9.215, 9.093], [9.218, 3.297, 21.674], [1.712, 10.157, 21.055], [9.588, 1.59, 19.638], [7.215, 6.935, 17.757], [1.961, 3.036, 13.179], [8.271, 5.738, 15.838], [3.155, 8.558, 21.503], [3.279, 5.168, 15.984], [3.264, 8.215, 15.589], [1.142, 6.77, 19.161], [9.797, 8.641, 23.318], [5.855, 3.653, 20.52], [1.743, 1.562, 22.98], [2.924, 1.521, 21.317], [5.38, 1.709, 15.748], [4.85, 5.664, 20.389], [3.038, 1.415, 17.904], [3.972, 3.339, 21.469], [8.53, 1.378, 21.469], [0.451, 0.052, 19.406], [6.59, 2.117, 21.415], [6.654, 4.713, 22.214], [5.761, 0.035, 20.357], [8.91, 3.225, 17.335], [9.609, 6.991, 21.432], [7.056, 7.704, 23.245], [5.78, 6.577, 22.293], [1.626, 7.27, 17.304], [9.723, 10.132, 21.178], [1.348, 3.513, 21.18], [1.824, 8.609, 23.133], [6.946, 1.119, 19.152], [6.313, 7.585, 15.187], [0.47, 6.884, 22.893], [1.566, 6.773, 21.195], [1.796, 1.648, 19.5], [5.818, 7.45, 19.307], [4.163, 2.938, 17.06], [1.736, 4.988, 23.203], [8.342, 1.339, 17.895], [5.972, 4.413, 18.296], [8.155, 0.9, 12.878], [8.942, 8.278, 18.28], [0.131, 8.485, 19.328], [8.563, 5.201, 21.434], [7.586, 8.852, 19.589], [2.479, 3.428, 15.23], [8.17, 4.21, 13.456], [3.449, 8.771, 17.584], [2.867, 5.134, 21.494], [0.355, 3.346, 22.874], [2.858, 8.064, 19.547], [8.226, 8.5, 21.84], [9.739, 1.38, 23.161], [1.892, 6.728, 15.459], [2.465, 5.091, 19.141], [7.266, 1.136, 16.263], [7.223, 10.294, 21.837], [4.073, 4.958, 17.845], [9.759, 5.171, 23.214], [7.868, 4.277, 19.803], [5.24, 8.349, 21.056], [7.23, 6.775, 20.801], [4.191, 0.188, 16.65], [3.785, 6.724, 22.555], [4.151, 10.482, 21.741], [9.688, 6.104, 18.582], [5.113, 9.278, 18.718], [8.013, 4.86, 17.888], [4.356, 1.478, 19.6], [3.892, 2.211, 14.493], [0.531, 10.23, 22.767], [8.72, 2.575, 15.069], [1.988, 10.115, 17.975], [0.412, 3.388, 19.075], [4.799, 8.85, 14.204], [0.924, 4.871, 14.96], [4.061, 2.771, 12.191], [9.97, 9.452, 14.921], [0.416, 7.45, 14.439], [8.668, 8.291, 16.27], [2.171, 0.688, 14.041], [7.299, 2.524, 10.267], [9.672, 5.696, 13.984], [6.315, 3.44, 15.148], [1.668, 2.252, 16.562]]}, "notes_on_the_results": {"known_limit": "Where our DFT code holds a lanthanide's 4f shell in the core, it uses pslibrary's PAW files with an added f projector. That projector was set by agreement with VASP, so a repeat in VASP isn't wholly independent. "}, "run_times": ["melt and quench of 2 cells with the learned potential PET-MAD, 64 runs (158 atoms): 2,491 to 6,196 s each on 4 vCPUs (AMD EPYC, Intel Xeon).", "r²SCAN relaxation in our DFT code, 127 runs (158 atoms): 100 to 1,220 s each on 16 vCPUs (AMD EPYC, Intel Xeon).", "HSE06 single point in our DFT code, 4 runs (158 atoms): 748 to 918 s each on 16 vCPUs (Intel Xeon)."]}